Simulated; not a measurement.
{"property": "adsorption energy", "adsorbate": "SF4", "adsorbate_name": "sulfur tetrafluoride", "adsorbate_formula": "F4S", "surface": "bare Cu(111)", "series": ["Adsorption of fluorinating gases on bare Cu(111), changing the gas", "Adsorption of compounds of S on bare Cu(111), changing the ligands", "Adsorption of the compounds MF4 on bare Cu(111), changing the central atom M", "Adsorption of SF4 on the close-packed faces of bare metals, changing the metal", "Adsorption of SF4 on the metals, nitrides and oxides that meet in selective deposition, changing the surface"], "definition": "The energy of the slab with one adsorbate, less those of the relaxed clean slab and the free adsorbate, so that a negative one means binding. It has no zero-point, thermal or spin–orbit term.", "method": "Plane-wave PAW DFT, with a dipole correction and Gaussian smearing of 0.2 eV, extrapolated to none. r²SCAN+rVV10 relaxed the slabs at a cutoff of 570 eV with a shifted 2×2 mesh, and their energies are single points with a shifted 4×4 mesh. rev-vdW-DF2 and vdW-DF2 each relaxed the lowest structure and its references again, with no search of its own (so a looser form may be lower in it) and with the slab scaled to its own lattice, at 510 eV (570 for vdW-DF2). The free adsorbate is in a box, at Γ with 0.01 eV of smearing. The DFT code's cutoffs are the middle of a smooth edge, and its single points have its search for lower electronic states. The slab's runs have no spin.", "slab": "The slab was cut from the bulk crystal, with 4 atomic layers. The lowest 2 are held at the bulk's places. Its cell has 64 Cu, and one adsorbate on one side, which is 1.14 per nm².", "search": "The learned potential PET-MAD with D3 and another learned potential proposed poses from 208 starts and 48 further moves. DFT took a few steps in 10 trials, and went on to relax 4. The search was for the whole molecule, and didn't look for its reactions, whose products may lie much lower. Starts were put in contact, so a barrier may lie between the gas and a structure here.", "known_errors": "Against 16 measured energies of NH₃ and small organic molecules on Cu, Ag, Au and Pt, r²SCAN+rVV10 failed our check. It missed them by 0.22 eV on average (31% of their mean), always binding too strongly, and changes between like cases by 0.22 eV (42%). The other methods' errors in the energies were 11% in rev-vdW-DF2, 34% in vdW-DF2 and 55% in RPBE (4 cases). None of those adsorbates had F. Against the RPA on its own structures, on Cu, Ru, Mo and TiN, r²SCAN+rVV10 bound molecules more strongly by 0.42 eV on average (44%, in 38 cases), and atoms and radicals by 0.45 eV (12%, in 17). rev-vdW-DF2 did so by 21% and 13%. In 70 random cases, two searches that were at least as thorough as this one differed by over 0.05 eV in five (by up to 1.2 eV, or about 50%), and in a sixth only one of them found a minimum with the molecule whole. So a lower structure is missed in a few per cent or more. In 25 cases, 1.3 to 2 times the area moved the energy by 0.02 eV on average (1%), and 0.19 at most. On ten metallic faces two more held layers moved CO's and O's energies by 0.06 eV on average (2%), and by 0.13 at most.", "adsorption_energy_eV": {"r²SCAN+rVV10": -0.45, "rev-vdW-DF2": -0.23, "vdW-DF2": -0.28}, "agreement": "The 3 functionals agree on the sign. They span 0.22 eV, or 49% of r²SCAN+rVV10's value.", "in_r²SCAN+rVV10": {"geometry": {"about": "A bond here is a distance within 0.4 Å of the sum of two covalent radii, or 0.3 Å with H.", "binding": "Its S is bonded to 1 Cu of the surface.", "bonds_to_the_surface": {"adsorbate S (which had bonds to 4 F) to surface Cu": {"ang": [2.29], "bond_index_ICOBI": [0.21]}}, "height_of_its_lowest_S_over_the_outermost_Cu_ang": 2.35, "its_most_changed_bonds_free_and_adsorbed_ang": {"S–F": [[1.663, 1.694], [1.662, 1.681], [1.562, 1.573], [1.562, 1.573]]}, "largest_move_in_the_slab_but_for_H_ang": {"Cu": 0.06}, "shortest_distance_to_its_periodic_images_ang": 6.71}, "parts_of_the_energy_eV": {"straining_the_slab": 0.02, "straining_the_adsorbate": 0.04, "joining_the_two_in_those_shapes": -0.51}, "rVV10's_term_within_the_whole_eV": -0.32, "bader_charges_e": {"net_on_the_adsorbate's_atoms": -0.26, "at_its_closest_bonds_before_and_after": {"adsorbate S (which had bonds to 4 F)": [2.69, 2.42], "surface Cu": [-0.03, 0.04]}}, "dipole_of_the_free_adsorbate_debye": 0.59, "work_function_clean_and_covered_eV": [4.93, 4.96], "d_band_centre_of_the_clean_site_from_the_fermi_level_eV": {"Cu": -2.6}, "vibrations": {"about": "Harmonic and unscaled. The slab is fixed but for atoms bonded to the adsorbate (unless 6.5 or more times as heavy as their partner), so some modes are partly the slab's. The zero-point change is with all of it fixed. The adsorbed list has only modes with over 12% of their kinetic energy on the adsorbate. Modes against the surface are rough, and those under 100 cm⁻¹ aren't listed.", "free_per_cm": [860, 828, 718, 537, 518, 509, 451, 339, 217], "adsorbed_per_cm": [769, 754, 601, 496, 491, 478, 424, 342, 236, 178, 111], "change_of_zero_point_energy_on_adsorption_eV": 0.0}, "other_relaxed_structures": [{"binding": "Its S is bonded to 1 Cu of the surface; 1 of its F is bonded to 1 Cu of the surface.", "closest_bonds": ["adsorbate S (which had bonds to 4 F) to surface Cu, 2.29 Å", "adsorbate F (which had bonds to 1 S) to surface Cu, 2.29 Å"], "energy_from_the_same_zero_eV": -0.45}, {"binding": "Its S is bonded to 2 Cu of the surface; 2 of its F are each bonded to 1 Cu of the surface.", "closest_bonds": ["adsorbate S (which had bonds to 4 F) to surface Cu, 2.41 Å", "adsorbate S (which had bonds to 4 F) to surface Cu, 2.42 Å"], "energy_from_the_same_zero_eV": -0.43}], "structure": {"about": "In Å, from the slab's nearest atom, with z along the outward normal.", "cell_ang": [[10.07, 0.0, 0.0], [-5.035, 8.721, 0.0], [0.0, 0.0, 27.0]], "adsorbate": ["S 0.04 0.01 2.29", "F 0.11 1.20 3.32", "F 0.01 -1.17 3.33", "F 1.73 -0.06 2.39", "F -1.64 0.08 2.45"], "nearest_atoms_of_the_slab": ["Cu 0.00 0.00 0.00", "Cu 2.54 0.00 -0.05", "Cu -2.54 0.00 -0.06", "Cu 1.26 -2.20 -0.07", "Cu -1.26 2.21 -0.07", "Cu 1.26 2.21 -0.07", "Cu -1.26 -2.20 -0.07", "Cu 3.78 -2.18 -0.06", "Cu 3.78 2.19 -0.07", "Cu -3.78 2.19 -0.07"]}}, "as_the_other_functionals_relaxed_it": {"rev-vdW-DF2": {"lattice_longer_by_percent": 1.3, "bond_from_its_S_to_Cu_ang": 2.5}, "vdW-DF2": {"lattice_longer_by_percent": 5.4, "binding": "No atom of it is within bonding distance of the surface, and it has no ordinary hydrogen bond.", "distance_from_its_S_to_Cu_ang": 3.24}}, "orbital_levels_from_the_vacuum_eV": {"about": "An empty level within 1.2 eV of the vacuum is left out.", "r²SCAN+rVV10": {"free_adsorbate": {"highest_filled": -8.72, "lowest_empty": -3.04}}}, "runs_below": "They are those on the slab with its adsorbate, and any that ran out of memory. The references' had like inputs, and are left out with their warnings. The first steps were stopped after six on purpose, which the DFT code can call a failure.", "run_times": ["relaxations with a learned potential, and not DFT (69 atoms): 16 s on one shared H100.", "search for poses with the learned potential PET-MAD-S 1.6.0 and D3 (69 atoms): 708 s on 16 vCPUs (Intel Xeon).", "r²SCAN+rVV10 first steps from several poses in the DFT code, 3 runs (69 atoms): 396 to 719 s each on 8 vCPUs (AMD EPYC, Intel Xeon).", "r²SCAN+rVV10 relaxation, 4 runs (69 atoms): 85 to 526 s each on 8 vCPUs (AMD EPYC).", "r²SCAN+rVV10 forces at displaced structures, for vibrations, in the DFT code, 2 runs (69 atoms): 2,236 to 3,285 s each on 8 vCPUs (AMD EPYC).", "r²SCAN+rVV10 single point, 4 runs (69 atoms): 226 to 614 s each on 16 vCPUs (AMD EPYC, Intel Xeon).", "rev-vdW-DF2 relaxation (69 atoms): 224 s on 8 vCPUs (AMD EPYC).", "rev-vdW-DF2 single point (69 atoms): 77 s on 16 vCPUs (AMD EPYC).", "vdW-DF2 relaxation (69 atoms): 837 s on 8 vCPUs (AMD EPYC).", "vdW-DF2 single point (69 atoms): 98 s on 16 vCPUs (AMD EPYC)."]}